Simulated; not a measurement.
{"formula": "Na2NiVS4", "space_group": "P-1", "property": "band gap", "method": {"name": "HSE06, without phonons or spin–orbit coupling", "program": "dft", "known_error": "In our tests on 44 magnetic insulators of 3d metals, HSE06 missed the measured gap, mostly an edge of absorption, by 0.7 eV on average, and was usually too wide."}, "notes": ["HSE06 can open a false gap in a magnetic chalcogenide, pnictide or intermetallic compound of V, Cr, Fe, Co or Ni that is really a metal, or make a real gap far too wide: in one of our tests three times the measured one.", "Coordinates of k are in the reciprocal axes of the conventional cell.", "The remaining notes are on the crystal's structure and ground state.", "r²SCAN's large moments can open a gap in a chalcogenide or pnictide of Fe, Co or Ni that is really a metal, as FeSe is, though a real gap may also be over twice as wide.", "r²SCAN can choose the wrong magnetic order, or give one to a crystal that really has none."], "values": {"band_gap_eV": 1.85, "gap_type": "indirect", "valence_top_at": "zone-boundary point k = (0.5, 0.5, 0)", "conduction_bottom_at": "Γ", "least_direct_gap_eV": 1.95, "least_direct_gap_at": "zone-boundary point k = (0.5, 0.5, 0)", "sizes_of_the_largest_moments_within_atomic_spheres_μB": {"Ni": 0.98, "V": 0.2}}, "structure": {"cell": {"a": 5.368, "b": 6.265, "c": 10.799, "alpha": 89.83, "beta": 82.6, "gamma": 72.83}, "sites": [["Na", "2i", 0.0231, 0.2544, 0.1321], ["Na", "2i", 0.3912, 0.8062, 0.5988], ["Ni", "2i", 0.0507, 0.7233, 0.26], ["V", "2i", 0.4592, 0.27, 0.745], ["S", "2i", 0.1946, 0.9852, 0.345], ["S", "2i", 0.2099, 0.4137, 0.6051], ["S", "2i", 0.2207, 0.1282, 0.8802], ["S", "2i", 0.4174, 0.4717, 0.1726]], "relaxed_in": "r²SCAN", "starting_structure": "a calculated one, made by putting other elements into a structure from the Materials Project or the Crystallography Open Database and relaxing it with the learned potential PET-OMat"}, "ground_state": {"method": "r²SCAN", "program": "dft", "energy_above_hull_meV_per_atom": 27, "band_gap_eV": 0.42, "magnetic_order": "antiferromagnetic"}, "notes_on_the_results": {"notes": ["The remaining notes are on the crystal's structure and ground state.", "The crystal's relaxation began in space group Fddd with 16 atoms in the primitive cell, and didn't keep that symmetry."]}, "run_times": {"this_property": ["HSE06 single point with band energies (16 atoms, 24 k-points, bands at 5 k-points, spin-polarised): 3.0 min on 16 vCPUs (Intel Xeon)."]}}